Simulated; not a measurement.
{"formula": "SnSO4", "space_group": "P-1", "property": "electronic permittivity and Born charges", "method": {"name": "HSE06 perturbation theory, with the ions held, on the structure from r²SCAN+rVV10", "program": "dft", "known_error": "In our tests of HSE06 on 19 crystals without moments, the electronic permittivity was typically 2% from the measured one, and at worst 35% too low."}, "notes": ["The indices and the reflectance, at normal incidence, hold well below the gap and above the vibrations, and the polarisability is by Clausius and Mossotti's relation. A single permittivity is a mean over directions, and the single index and the reflectance follow from the mean electronic permittivity. The principal indices are listed lowest first, and the birefringence is their spread.", "Tensors have x along a and y in the plane of a and b, and a Born tensor is that of the atom at its site's listed position, with a row for each direction of the field. An element's sites are numbered in the structure's order.", "The structure's stability wasn't tested in HSE06.", "The values leave out spin–orbit coupling.", "The remaining notes are on the crystal's structure and ground state.", "The gap in r²SCAN+rVV10 is typically 20 to 30% too narrow, by our tests."], "structure": {"cell": {"a": 4.79, "b": 4.966, "c": 7.246, "alpha": 96.71, "beta": 100.67, "gamma": 88.03}, "sites": [["Sn", "2i", 0.2298, 0.6949, 0.6991], ["S", "2i", 0.257, 0.8122, 0.191], ["O", "2i", 0.0346, 0.1766, 0.7708], ["O", "2i", 0.2642, 0.6764, 0.9999], ["O", "2i", 0.359, 0.0962, 0.2096], ["O", "2i", 0.4431, 0.6576, 0.3305]], "relaxed_in": "r²SCAN+rVV10", "starting_structure": "a calculated one from the Materials Project"}, "values": {"electronic_permittivity": 3.45, "refractive_index": 1.86, "principal_refractive_indices": [1.824, 1.841, 1.906], "birefringence": 0.082, "reflectance_below_the_gap": 0.09, "electronic_polarisability_Å3_per_formula_unit": 9.03, "electronic_permittivity_tensor": [[3.39, 0.01, 0.03], [0.01, 3.49, 0.15], [0.03, 0.15, 3.47]], "born_charges_e": [{"site": "Sn", "mean": 3.48, "tensor": [[3.45, -0.36, -0.08], [-0.13, 3.57, 0.47], [0, 0.07, 3.43]]}, {"site": "S", "mean": 4.21, "tensor": [[4.02, 0.44, 0.2], [-0.4, 4.24, -0.57], [-0.33, 0.54, 4.37]]}, {"site": "O1", "mean": -1.9, "tensor": [[-2.52, 0.09, 0.35], [0.43, -2.06, 0.04], [0.5, -0.21, -1.13]]}, {"site": "O2", "mean": -1.89, "tensor": [[-0.88, -0.02, 0.24], [0.13, -1.02, -0.35], [0.45, -0.49, -3.78]]}, {"site": "O3", "mean": -1.93, "tensor": [[-2.19, -1.03, -0.43], [-1.13, -2.58, -0.4], [-0.34, -0.51, -1.03]]}, {"site": "O4", "mean": -1.96, "tensor": [[-1.87, 0.88, -0.28], [1.09, -2.17, 0.81], [-0.27, 0.6, -1.85]]}]}, "ground_state": {"method": "r²SCAN+rVV10", "program": "dft", "energy_above_hull_meV_per_atom": 72, "magnetic_order": "none"}, "notes_on_the_results": {"notes": ["Light that passes straight through the layers has indices of 1.840 and 1.868, which differ by 0.028.", "The remaining notes are on the crystal's structure and ground state.", "The crystal's relaxation began in space group P-1 with 24 atoms in the primitive cell, and ended within 0.03 Å of a smaller cell in that group.", "Another structure of this formula, a measured one (COD 2106908) in space group Pnma, lies 18 meV per atom below the crystal."]}, "run_times": {"this_property": ["HSE06 single point (12 atoms, 18 k-points): 12 s on 16 vCPUs (AMD EPYC).", "HSE06 DFPT permittivity and Born charges with their ground state (12 atoms, 18 k-points, 144-point k-mesh for the field's response in a reduced basis, 384-point k-mesh for the sum of the electric susceptibility, 18-point k-mesh for the exact exchange in that response): 29 min on 16 vCPUs (AMD EPYC).", "Together these used 7.9 vCPU-hours."]}}